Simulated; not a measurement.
{"formula": "K3LuSi2O7", "space_group": "P6_3/mmc", "property": "electric field gradients and quadrupole couplings", "method": {"name": "r²SCAN", "program": "dft", "known_error": "In our tests on 74 crystals, 83 quadrupole couplings of various elements lay typically 10% from the measured ones, and within 25% four times in five, though small ones can be far off."}, "notes": ["The gradients are for atoms at rest. Vzz is the tensor's principal value of largest size. A coupling is the size of eQVzz/h, for the isotope's tabulated quadrupole moment Q (Stone, IAEA, INDC(NDS)-0833, 2021). A site's number counts its element's sites in the structure's order.", "Spin–orbit coupling is left out, which can move the gradients at and beside Lu. In our tests it moved some heavy elements' by next to nothing, and Bi's in Bi₂Se₃ by over half.", "The remaining notes are on the crystal's structure and ground state.", "The gap in r²SCAN is typically 20 to 30% too narrow, by our tests."], "structure": {"cell": {"a": 5.723, "c": 13.979}, "sites": [["K", "2b", 0, 0, 0.25], ["K", "4f", "1/3", "2/3", 0.5892], ["Lu", "2a", 0, 0, 0], ["Si", "4f", "1/3", "2/3", 0.1318], ["O", "2c", "1/3", "2/3", 0.25], ["O", "12k", 0.1781, 0.3562, 0.0952]], "relaxed_in": "r²SCAN", "starting_structure": "a measured one from the Crystallography Open Database"}, "values": {"sites": {"K1": {"Vzz_1e21_V_per_m2": -4.0, "asymmetry": 0.0, "Vzz_axis": "along c", "isotope": "39K", "quadrupole_coupling_size_MHz": 5.84, "highest_NQR_line_MHz": 2.92}, "K2": {"Vzz_1e21_V_per_m2": 4.04, "asymmetry": 0.0, "Vzz_axis": "along c (towards a neighbouring Si)", "isotope": "39K", "quadrupole_coupling_size_MHz": 5.9, "highest_NQR_line_MHz": 2.95}, "Lu": {"Vzz_1e21_V_per_m2": -3.38, "asymmetry": 0.0, "isotope": "175Lu", "quadrupole_coupling_size_MHz": 285, "highest_NQR_line_MHz": 61.1}, "Si": {"Vzz_1e21_V_per_m2": 2.52, "asymmetry": 0.0}, "O1": {"Vzz_1e21_V_per_m2": 8.84, "asymmetry": 0.0, "isotope": "17O", "quadrupole_coupling_size_MHz": 5.47, "highest_NQR_line_MHz": 1.64}, "O2": {"Vzz_1e21_V_per_m2": 4.57, "asymmetry": 0.07, "isotope": "17O", "quadrupole_coupling_size_MHz": 2.83, "highest_NQR_line_MHz": 0.848}}}, "ground_state": {"method": "r²SCAN", "program": "dft", "energy_above_hull_meV_per_atom": 0, "magnetic_order": "none"}, "run_times": {"this_property": ["r²SCAN single point with electric field gradients (26 atoms, 147 k-points): 27 s on 4 vCPUs (AMD EPYC)."]}}